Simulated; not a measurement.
{"formula": "LiTlRuBr6", "space_group": "P312", "property": "effective masses", "method": {"name": "r²SCAN+rVV10 without spin–orbit coupling or phonons, as the bare bands' conductivity masses, averaged over each edge's carriers at 300 K", "program": "The DFT code and BoltzTraP2 26.3.1"}, "notes": ["A carrier's mass is the harmonic mean over directions.", "The distance to the next band is the least at one k-point, among the states within 0.1 eV of the edge.", "Spin–orbit coupling on its heavy atoms can change the masses markedly.", "The moments are held in their order, which a real crystal may have lost at 300 K. Another order, even of nearly the same energy, can halve or double a heavy mass.", "The remaining notes are on the crystal's structure and ground state.", "Without a U, the gap in r²SCAN+rVV10 of a compound with moments on an open d shell can be several times too narrow.", "The magnetic orders were compared without spin–orbit coupling, which is strong on Ru, and can change which is lowest.", "r²SCAN+rVV10 can choose the wrong magnetic order, or give one to a crystal that really has none."], "caution": "Some of these results are doubtful; see the notes after them.", "structure": {"cell": {"a": 6.729, "c": 6.768}, "sites": [["Li", "1a", 0, 0, 0], ["Tl", "1d", "1/3", "2/3", 0.5], ["Ru", "1e", "2/3", "1/3", 0], ["Br", "6l", 0.3522, 0.0501, 0.7841]], "relaxed_in": "r²SCAN+rVV10", "starting_structure": "a calculated one from the Alexandria database"}, "values": {"electron_mass_mₑ": 16, "electron_masses_by_direction_mₑ": {"in the ab plane": 12, "along c": 35}, "electron_density_of_states_mass_mₑ": 13, "effective_density_of_conduction_states_at_300_K_per_cm3": 1.2e+21, "distance_to_the_next_conduction_band_of_its_spin_eV": 0.0, "hole_mass_mₑ": 8.5, "hole_masses_by_direction_mₑ": {"in the ab plane": 6.4, "along c": 25}, "hole_density_of_states_mass_mₑ": 7.2, "effective_density_of_valence_states_at_300_K_per_cm3": 4.8e+20, "distance_to_the_next_valence_band_of_its_spin_eV": 0.14}, "ground_state": {"method": "r²SCAN+rVV10", "program": "dft", "energy_above_hull_meV_per_atom": 55, "magnetic_order": "antiferromagnetic"}, "notes_on_the_results": {"notes": ["Two bands of one spin meet at the conduction bottom, to within 5 meV.", "HSE06 puts a band edge in another valley, so the masses may differ from these.", "The gap of these bands, 0.40 eV, is well under HSE06's, 1.05, so their edges may be other states than the real ones, or have other shapes.", "The magnetic cell is twice as large as the crystal's primitive cell. That folds the bands, so the next band can be the same one, brought from another wavevector."], "on_the_method": {"known_error": "We have no test on magnets or on bands as narrow as its electrons' and holes', whose masses depend strongly on the functional, and whose real carriers often hop as small polarons."}}, "run_times": {"this_property": ["r²SCAN+rVV10 single point with band energies, 6 runs (18 atoms, 75 k-points, spin-polarised): from 11 s (bands at 2 k-points) to 2.8 min (bands at 320 k-points) on 16 vCPUs, summing to 6.2 min.", "BoltzTraP2, band interpolation and Boltzmann transport (18 atoms, 10 bands, 86 irreducible k-points): 4 s on 4 vCPUs (AMD EPYC).", "Together these used 1.7 vCPU-hours."]}}